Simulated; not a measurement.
{"formula": "PtBi", "space_group": "P6_3/mmc", "property": "electron–phonon coupling and superconductivity", "method": {"name": "Harmonic phonons and their coupling to the electrons by linear response in PBEsol, with spin–orbit coupling, and then the isotropic Eliashberg equations, with an assumed μ* of 0.13, the conventional value (arXiv:cond-mat/9604124), which we take at the phonons' root mean square energy", "program": "dft", "known_error": "In our tests on 11 heavy superconductors it gave 0.4 to 3.4 times the measured transition temperatures, and typically 0.8 times."}, "notes": ["The mesh of phonons stands for a supercell 13 Å wide. The electrons' smearing of 0.4 eV, with which the phonons were calculated, can hide a weak charge-density wave. For the sums over the Fermi surface, the phonons and their coupling were interpolated onto a much denser mesh.", "Our own script gets the gap at 0 K, which is Δ and not 2Δ, from the isotropic transition by Mitrović's fit, the coherence length from that gap, and the penetration depth from λ and the plasma energy, as means over directions for a crystal without defects.", "It's in PBEsol since we don't run r²SCAN's linear response with spin–orbit coupling."], "caution": "Some of these results are doubtful; see the notes after them.", "values": {"electron_phonon_coupling_lambda": 0.52, "lambda_by_the_element_that_moves": {"Pt": 0.28, "Bi": 0.25}, "three_lowest_branches_share_of_lambda_percent": 46, "most_strongly_coupled_share_of_the_zone_that_gives_half_of_lambda_percent": 47, "superconducting_temperature_K": 0.75, "superconducting_temperature_at_other_mu_star_K": {"0.10": 1.2, "0.16": 0.41}, "superconducting_temperature_anisotropic_K": 0.8, "superconducting_temperature_by_mcmillans_formula_K": 0.85, "superconducting_temperature_by_allen_and_dynes_formula_K": 0.86, "superconducting_gap_meV": 0.12, "london_penetration_depth_nm": 38, "coherence_length_nm": 1000, "sommerfeld_coefficient_with_phonon_enhancement_mJ_per_K2_per_mol_of_formula_units": 3.4, "states_of_both_spins_at_fermi_level_per_eV_per_atom": 0.47, "plasma_energy_eV": 6.4, "root_mean_square_fermi_speed_1e6_m_per_s": 0.86, "coupling_weighted_logarithmic_mean_phonon_energy_meV": 7.9, "coupling_weighted_root_mean_square_phonon_energy_meV": 9.3, "lambda_times_mean_square_phonon_energy_meV2": 45, "phonon_energy_below_which_half_of_lambda_lies_meV": 7.5, "highest_phonon_energy_meV": 22}, "measured": ["The measured electron–phonon coupling is 0.526, by McMillan's formula from the critical temperature, on a single crystal (Sharma et al., arXiv:2511.15944, 2025).", "The coupling isn't measured directly. It is fitted to a tunnelling spectrum, or worked out from the critical temperature with an assumed Coulomb repulsion.", "Measured: electron–phonon coupling constant 0.5264 (single crystal, by McMillan's formula, McMillan relation from measured Tc and calorimetric Debye temperature).", "Measured: superconducting temperature 1.21 K (B8_1)."], "structure": {"cell": {"a": 4.381, "c": 5.539}, "sites": [["Pt", "2a", 0, 0, 0], ["Bi", "2c", "1/3", "2/3", 0.25]], "relaxed_in": "r²SCAN", "starting_structure": "a measured one from the Crystallography Open Database"}, "ground_state": {"method": "r²SCAN", "program": "dft", "energy_above_hull_meV_per_atom": 0, "magnetic_order": "none"}, "notes_on_the_results": {"notes": ["The values aren't for the structure given, but for the one to which it relaxes again in PBEsol without spin–orbit coupling, where its volume is 1.8% smaller.", "The anisotropic transition temperature is from equations that let the gap vary over the Fermi surface, and follow the density of states away from the Fermi level. At a quarter of that temperature, the middle 90% of the states at the Fermi level have gaps of 0.101 to 0.147 meV, a spread of 39% of their mean. With a transition under 1 K, that spread is unsure, and isn't among the values.", "With an eighth of the points on the mesh for the Fermi surface, λ comes out 5% higher, and the transition 0.2 K higher. The full mesh's density of states is within 3% of the converged one. The phonons' own mesh wasn't refined. The phonons were calculated directly at none of the wavevectors that would double the primitive cell, so an instability there could be missed.", "The remaining notes are on the crystal's structure and ground state.", "Learned potentials relaxed some other structures of this formula and put them higher, and DFT didn't calculate them, so one may still be lower."]}, "run_times": {"this_property": ["PBEsol single point (4 atoms, 108 k-points): 3 s on 4 vCPUs (AMD EPYC).", "PBEsol relaxation, 2 runs (4 atoms): 7 s (567 k-points, 5 steps) and 11 s (2,700 k-points, 4 steps) on 4 vCPUs (AMD EPYC).", "PBEsol+SOC DFPT electron–phonon coupling with its ground state, Boltzmann resistivity and Eliashberg equations (4 atoms, 9×9×9 k-mesh, 3×3×3 q-mesh, 20×20×20 fine k- and q-mesh): 38 min on 60 vCPUs (Intel Xeon).", "Together these used 38 vCPU-hours."]}}